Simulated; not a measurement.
{"formula": "Rb2S2", "space_group": "P-62m", "property": "Seebeck coefficient against doping and temperature", "of": {"carriers": "holes"}, "method": {"name": "Boltzmann equation at a constant relaxation time, on HSE06's bands with spin–orbit coupling, as our own script fitted them to its levels and r²SCAN's", "program": "The DFT code and BoltzTraP2 26.3.1", "known_error": "In our only tests with gaps over 1 eV in r²SCAN, on three oxides and TiCoSb, whose gaps reach 2.2 eV, it fell short of all 14 measured coefficients, typically by a third."}, "notes": ["BoltzTraP2 interpolated the bands from 124 k-points that symmetry leaves distinct, and misses further points near the edges by about 1 meV.", "Each mass is that of one parabolic band with as many holes and the same conductivity or Seebeck coefficient.", "The values without an axis are for grains of all orientations side by side.", "While one sign of carrier conducts, the coefficient depends on how the relaxation time changes with energy, and not on its length. The second set of values has scattering in proportion to the density of states, which in doped crystals missed measurements by more, nearly always falling short, and sometimes had the wrong sign.", "Doping only moves the Fermi level in the static crystal's bands, which is crude at 10²¹ per cm³. Phonon drag and polarons are left out, and whether the crystal can be so doped or so heated isn't calculated.", "The remaining notes are on the crystal's structure and ground state.", "The gap in r²SCAN+rVV10 is typically 20 to 30% too narrow, by our tests."], "caution": "Some of these results are doubtful; see the notes after them.", "values": {"net_doping_per_cm3": [1e+18, 1e+19, 1e+20, 1e+21], "seebeck_coefficient_microvolt_per_K": {"300 K": [726, 529, 336, 167], "600 K": [818, 620, 422, 228], "900 K": [851, 653, 455, 257]}, "seebeck_coefficient_with_scattering_by_density_of_states_microvolt_per_K": {"300 K": [610, 412, 221, 81], "600 K": [742, 544, 348, 167], "900 K": [809, 610, 413, 222]}, "seebeck_coefficient_by_axis_microvolt_per_K": {"a": {"300 K": [680, 482, 291, 142], "600 K": [809, 610, 413, 226], "900 K": [850, 652, 453, 257]}, "c": {"300 K": [736, 538, 344, 170], "600 K": [820, 621, 423, 228], "900 K": [852, 653, 455, 257]}}, "conductivity_over_relaxation_time_1e18_per_ohm_m_s": {"300 K": [0.0068, 0.068, 0.66, 5.7], "600 K": [0.0046, 0.046, 0.46, 4.3], "900 K": [0.0035, 0.035, 0.35, 3.3]}, "conductivity_over_relaxation_time_by_axis_1e18_per_ohm_m_s": {"a": {"300 K": [0.0017, 0.017, 0.16, 1.1], "600 K": [0.00093, 0.0093, 0.092, 0.83], "900 K": [0.00069, 0.0069, 0.069, 0.65]}, "c": {"300 K": [0.017, 0.17, 1.7, 15], "600 K": [0.012, 0.12, 1.2, 11], "900 K": [0.0092, 0.092, 0.91, 8.7]}}, "fermi_level_below_the_valence_band_top_eV": {"300 K": [-0.15, -0.09, -0.03, 0.05], "600 K": [-0.37, -0.25, -0.13, 0.0], "900 K": [-0.61, -0.43, -0.25, -0.07]}, "conductivity_mass_in_electron_masses": {"300 K": [4.1, 4.1, 4.2, 4.9], "600 K": [6.1, 6.1, 6.1, 6.6], "900 K": [8.0, 8.0, 8.1, 8.5]}, "seebeck_mass_in_electron_masses": {"300 K": [6.1, 6.1, 6.3, 7.1], "600 K": [6.2, 6.2, 6.2, 6.1], "900 K": [5.3, 5.3, 5.3, 5.2]}, "highest_power_factor_over_relaxation_time_1e10_W_per_m_K2_s": {"300 K": 16, "600 K": 22, "900 K": 22}, "doping_at_that_power_factor_per_cm3": {"300 K": 1e+21, "600 K": 1e+21, "900 K": 1e+21}, "seebeck_coefficient_at_that_power_factor_microvolt_per_K": {"300 K": 167, "600 K": 228, "900 K": 257}, "gap_of_these_bands_eV": 2.64}, "structure": {"cell": {"a": 8.855, "c": 5.981}, "sites": [["Rb", "3f", 0.3054, 0, 0], ["Rb", "3g", 0.6408, 0, 0.5], ["S", "2e", 0, 0, 0.3228], ["S", "4h", "1/3", "2/3", 0.1786]], "relaxed_in": "r²SCAN+rVV10", "starting_structure": "a calculated one from the Materials Project"}, "ground_state": {"method": "r²SCAN+rVV10", "program": "dft", "energy_above_hull_meV_per_atom": 0, "magnetic_order": "none"}, "notes_on_the_results": {"notes": ["The bands are r²SCAN's, corrected by a fit to HSE06's own levels at 38 k-points. Near the edges the fit misses a point that is left out of it by about 1 meV, on average.", "The bands have a gap of 2.64 eV, against a gap of 1.87 eV in r²SCAN with spin–orbit coupling.", "Within 0.3 eV of their top, the valence bands have maxima at Γ (one valley), at Γ (one valley, 0.06 eV lower), at K (one valley, shared by 2 bands, 0.07 eV lower), at a point near k = (0.21, 0.1, 0) (one valley, in one spin–orbit branch, 0.11 eV lower) and further off at other points. Here k is in the reciprocal axes of the conventional cell. Valleys with a barrier of under 15 meV between them count as one. Where the coupling parts the spins, a valley that is named for a point may lie beside it.", "The highest power factor is sought among the dopings of 10¹⁷ to 10²¹ per cm³ that give the coefficient the carriers' own sign, and leave the Fermi level within 0.5 eV of the gap. At 300, 600 and 900 K it is still rising at one of those limits."]}, "run_times": {"this_property": ["r²SCAN single point, 2 runs (12 atoms): 10 s (36 k-points) and 16 s (175 k-points) on 4 vCPUs (AMD EPYC).", "r²SCAN single point with band energies (12 atoms, 36 k-points, bands at 45 k-points): 9 s on 16 vCPUs (AMD EPYC).", "r²SCAN single point with band energies, 2 runs (12 atoms, 36 k-points): 13 s (bands at 13 k-points) and 15 s (bands at 11 k-points) on 4 vCPUs (AMD EPYC).", "r²SCAN+SOC single point with band energies, 4 runs (12 atoms, 36 k-points): from 12 s (bands at 20 k-points) to 46 s (bands at 99 k-points) on 16 vCPUs (AMD EPYC), summing to 1.7 min.", "r²SCAN+SOC single point with band energies (12 atoms, 36 k-points, bands at 1 k-point): 20 s on 4 vCPUs (AMD EPYC).", "Gaussian-process model of a hybrid's correction to the bands, 3 runs: 1 to 2 s each on 4 vCPUs (AMD EPYC), summing to 4 s.", "HSE06+SOC single point with band energies, 2 runs (12 atoms, 12 k-points, light settings): 3.8 min (bands at 15 k-points) and 5.0 min (bands at 19 k-points) on 16 vCPUs (AMD EPYC).", "BoltzTraP2, band interpolation and Boltzmann transport (12 atoms, 18 bands, 124 irreducible k-points): 4 s on 4 vCPUs (AMD EPYC).", "BoltzTraP2, band interpolation and search for valleys (12 atoms, 18 bands, 124 irreducible k-points): 3 s on 4 vCPUs (AMD EPYC).", "Together these used 2.9 vCPU-hours."]}}